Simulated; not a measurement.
{"formula": "Y12MgFe6", "space_group": "Im-3", "property": "relaxed structure and formation energy", "method": {"name": "r²SCAN", "program": "dft", "known_error": "On magnetic metals in our tests, it missed measured formation enthalpies by 0.08 eV per atom and volumes by 2% on average. Its competing phases and elements may have used any of our builds. Put on one zero, their energies agreed within 0.13 meV per atom in nine of ten, but about one magnetic run in fifty ended in another state."}, "notes": ["A learned potential took the relaxation's first steps, and DFT finished it. No distortion of lower symmetry was looked for, except any that an order of spins or orbitals brings, so the crystal may be unstable against one.", "The hull is built from a list of measured and predicted phases of these elements, in the same method. Most of those were relaxed by a learned potential and then loosely by DFT, which in a few left the potential's cell as it was.", "In our tests the cohesive energies of 22 transition metals missed by 0.4 eV per atom on average, and a compound carries its elements' errors in proportion.", "The states at the Fermi level are averaged over about 0.1 eV.", "The formation energy is relative to hcp Y (ferromagnetic in r²SCAN, unlike the real metal; the moments lower that metal by about 40 meV per Y atom), hcp Mg and ferromagnetic bcc Fe.", "Our list of phases has no other structure of this formula, so none was compared.", "r²SCAN puts the magnetic metals Cr, Fe and Co too low in energy beside many of their compounds, so one that has been made can seem unstable, most of all where that element is among its competing phases. In our tests, the formation energies of CoSb, Co₂P, Zr₂Co, HfCo₂, FeGe, FeSi and Cr₃Si lay about 0.1 to 0.2 eV per atom above measured ones, but those of Pt's alloys with Cr or Fe (CrPt₃, FePt, FePt₃ and Fe₃Pt) lay about as far below.", "r²SCAN can give a metal moments that are too large, or that the real one lacks, and can choose the wrong order."], "structure": {"cell": {"a": 9.891}, "sites": [["Y", "24g", 0, 0.1936, 0.2983], ["Mg", "2a", 0, 0, 0], ["Fe", "12e", 0.1107, 0, 0.5]], "relaxed_in": "r²SCAN", "before_relaxation": {"source": "a calculated one from the Alexandria database", "space_group": "Im-3", "cell": {"a": 9.796}, "sites": [["Y", "24g", 0, 0.1962, 0.3007], ["Mg", "2a", 0, 0, 0], ["Fe", "12e", 0.1083, 0, 0.5]]}}, "values": {"formation_energy_eV_per_atom": 0.075, "energy_above_hull_meV_per_atom": 94, "cohesive_energy_eV_per_atom": 4.09, "band_gap_eV": 0.0, "states_at_fermi_level_per_eV_per_atom": 0.94, "unenhanced_sommerfeld_coefficient_mJ_per_K2_per_mol_of_atoms": 2.22, "density_g_per_cm3": 4.9, "volume_Å3_per_atom": 25.46, "magnetic_order": "ferromagnetic", "kind_of_order_is_decided_in_this_method": true, "net_moment_μB_per_formula_unit": 8.43, "dimensions_of_bonding": 3, "is_polar": false, "nearest_neighbours_Å": {"Fe–Fe": 2.19, "Y–Fe": 2.78, "Y–Mg": 3.52}, "neighbours": {"Y": "4 Fe (1 at 2.78, 2 at 2.97 and 1 at 3.55 Å), 1 Mg at 3.52 Å and 8 Y (4 at 3.63 and 4 at 3.67 Å)", "Mg": "12 Y at 3.52 Å [icosahedron]", "Fe": "1 Fe at 2.19 Å and 8 Y (2 at 2.78, 4 at 2.97 and 2 at 3.55 Å)"}, "lowest_mixture_of_other_formulas": [{"formula": "Y", "share_of_atoms": 0.497}, {"formula": "Y6Fe23", "space_group": "Fm-3m", "share_of_atoms": 0.398, "formation_energy_eV_per_atom": -0.017, "structure_is_from": "the Materials Project"}, {"formula": "YMg", "space_group": "Pm-3m", "share_of_atoms": 0.105, "formation_energy_eV_per_atom": -0.112, "structure_is_from": "the Materials Project"}], "energy_above_that_mixture_meV_per_atom": 94}, "run_times": {"relaxation_and_ground_state": ["The learned potential PET-OMat, first guess at the structure, which DFT may not use (19 atoms): 14 s on 4 vCPUs (Intel Xeon).", "r²SCAN single point, 2 runs (19 atoms): 13 s (5×5×5 k-mesh, light settings) and 20 s (3×3×3 k-mesh, spin-polarised) on 4 vCPUs.", "r²SCAN single point, 14 runs (spin-polarised): from 8 s (19 atoms, 108 k-points, light settings) to 57 s (38 atoms, 96 k-points) on 16 vCPUs, summing to 7.0 min.", "r²SCAN relaxation, 2 runs (spin-polarised, 5 steps): 23 s (19 atoms, 5×5×5 k-mesh) and 59 s (38 atoms, 54 k-points) on 16 vCPUs (AMD EPYC).", "r²SCAN single point with band energies (19 atoms, 6×6×6 k-mesh, bands at 35 k-points, spin-polarised): 67 s on 16 vCPUs (Intel Xeon).", "Together these used 2.6 vCPU-hours."]}}